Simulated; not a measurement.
{"title": "Ru dissolved in CoSi₂", "series": ["Guests in CoSi₂, between the sites", "Guests in CoSi₂, on the Co site", "Guests in CoSi₂, on the Si site", "Ru in silicides, between the sites", "Ru in silicides, on a metal's site", "Ru in silicides, on a non-metal's site"], "method": "Plane-wave PAW DFT in our DFT code, in a neutral periodic cell of the ideal crystal, of fixed size, at 0 K, with no zero-point energy or spin–orbit coupling. The learned potential PET-OMat-S 1.0 proposed starting structures, and gives none of the values. r²SCAN relaxed them with quicker settings: a 2×2×2 k-mesh, a smearing of 0.2 eV, coarser grids, larger cores for a host's late metals, and plane waves that fade out around 390 eV. r²SCAN's energies are single points at those structures, on a 5×5×5 mesh (interpolated from a coarser one) with that cutoff at 510 eV and a search for lower electronic and magnetic states, and are extrapolated from a smearing of 0.1 eV to none. PBEsol, RPBE and optB86b-vdW gave single points on the coarse mesh, with spin only where r²SCAN has moments and with those structures stretched to each one's own lattice, and take r²SCAN's correction for the mesh.", "definitions": "A solution energy is that of putting one guest atom in the crystal, and is positive where that costs energy. The guest comes from hexagonal close-packed Ru. A removed host atom goes to a reservoir at either of two limits. Each is where the host meets that pure element (hexagonal close-packed Co; diamond-cubic Si) or, if that comes first, where the other element's vacancies cost nothing. Each method has its own limits, which are named as in r²SCAN. These are outer bounds, which ignore antisites, the host's other compounds and any that the guest would form. A relaxation volume is by how much the defect would swell a free crystal, from the cell's pressure. The strain energy is roughly what that swelling would take off the solution energy, and hasn't been taken off. A route's highest saddle includes the making of any vacancy, and so is its activation energy in equilibrium, along its easiest direction. Routes and sites that aren't listed aren't compared, and may be lower.", "known_errors": "These solution energies haven't been checked against measurements. Interstitials' barriers in compounds haven't been checked against measurements. In compounds, activation energies were on average 51% off the measured ones, and 9 of 10 were too high. That misses our mark for the values. In tests, a final mesh 1.6 times as dense moved 9 solution energies by 0.03 eV on average (0.9% of their size, and 0.06 eV at most). Cells of twice the size moved 15 solution energies by 0.05 eV on average (1.4% of their size, and 0.19 eV at most). VASP in our DFT code's place moved 9 solution energies by 0.01 eV on average (0.3% of their size, and 0.03 eV at most).", "doubts": ["Some of these results are doubtful; see the notes after them."], "host": {"name": "CoSi₂", "structure": "fluorite", "space_group": "Fm-3m (225)", "r²SCAN lattice constants, Å": [5.316, 5.316, 5.316], "r²SCAN bulk modulus, GPa": 197, "supercell": "192 sites, at least 15.04 Å from their images", "formation energy, eV per atom": {"r²SCAN": -0.41, "PBEsol": -0.58, "RPBE": -0.41, "optB86b-vdW": -0.45}, "r²SCAN mean Bader charges, e": {"Co": -1.16, "Si": 0.58}, "r²SCAN chemical potentials, in eV from the pure elements'": {"Co-rich": {"Co": 0.0, "Si": -0.62}, "Si-rich": {"Co": -1.23, "Si": 0.0}}}, "sites": {"on the Co site": {"solution energy, eV": {"against pure Co": {"r²SCAN": 0.68, "PBEsol": 1.01, "RPBE": 0.75, "optB86b-vdW": 0.93}, "Co-rich": {"r²SCAN": 0.68, "PBEsol": 1.01, "RPBE": 0.75, "optB86b-vdW": 0.93}, "Si-rich": {"r²SCAN": -0.55, "PBEsol": -0.72, "RPBE": -0.49, "optB86b-vdW": -0.41}}, "agreement": "r²SCAN, PBEsol, RPBE and optB86b-vdW put its value against pure Co from 0.68 to 1.01 eV, a spread of 49% of r²SCAN's value.", "in r²SCAN": {"guest's nearest atoms' distances, Å": {"Si": [2.41, 2.41, 2.41, 2.41, 2.41, 2.41, 2.41, 2.41]}, "guest's Bader charge, e": -1.6, "guest's Bader volume, Å³": 19.1, "guest's moment, μB": 0.0, "relaxation volume, Å³": 7.1, "those distances in the perfect crystal, Å": {"Si": [2.3, 2.3, 2.3, 2.3, 2.3, 2.3, 2.3, 2.3]}, "guest's distance from the site, Å": 0.0, "largest move of a host atom, Å": 0.11, "strain energy of the fixed cell, eV": 0.01, "atoms around the guest (x y z from it, Å)": "Si -1.39 -1.39 1.39; Si 1.39 -1.39 1.39; Si 1.39 -1.39 -1.39; Si -1.39 1.39 1.39; Si 1.39 1.39 -1.39; Si -1.39 1.39 -1.39; Si -1.39 -1.39 -1.39; Si 1.39 1.39 1.39"}}, "on the Si site": {"solution energy, eV": {"against pure Si": {"r²SCAN": 0.73, "PBEsol": 1.01, "RPBE": 0.69, "optB86b-vdW": 0.8}, "Co-rich": {"r²SCAN": 0.12, "PBEsol": 0.14, "RPBE": 0.07, "optB86b-vdW": 0.13}, "Si-rich": {"r²SCAN": 0.73, "PBEsol": 1.01, "RPBE": 0.69, "optB86b-vdW": 0.8}}, "agreement": "r²SCAN, PBEsol, RPBE and optB86b-vdW put its value against pure Si from 0.69 to 1.01 eV, a spread of 44% of r²SCAN's value.", "in r²SCAN": {"guest's nearest atoms' distances, Å": {"Co": [2.3, 2.3, 2.3, 2.3], "Si": [2.68, 2.68, 2.68, 2.68, 2.68, 2.68]}, "guest's Bader charge, e": -0.09, "guest's Bader volume, Å³": 15.5, "guest's moment, μB": 0.0, "relaxation volume, Å³": 3.2, "those distances in the perfect crystal, Å": {"Co": [2.3, 2.3, 2.3, 2.3], "Si": [2.66, 2.66, 2.66, 2.66, 2.66, 2.66]}, "guest's distance from the site, Å": 0.0, "largest move of a host atom, Å": 0.03, "strain energy of the fixed cell, eV": 0.0, "atoms around the guest (x y z from it, Å)": "Co 1.33 1.33 -1.33; Co -1.33 1.33 1.33; Co 1.33 -1.33 1.33; Co -1.33 -1.33 -1.33; Si 2.68 0.00 0.00; Si 0.00 2.68 0.00; Si 0.00 0.00 2.68; Si 0.00 0.00 -2.68; Si 0.00 -2.68 0.00; Si -2.68 0.00 0.00"}}, "added, as an interstitial": {"solution energy, eV": {"r²SCAN": -0.45, "PBEsol": -0.55, "RPBE": -0.41, "optB86b-vdW": -0.31}, "agreement": "r²SCAN, PBEsol, RPBE and optB86b-vdW put it from -0.55 to -0.31 eV, a spread of 53% of r²SCAN's value.", "in r²SCAN": {"form": "The guest lies off the sites, 2.3 Å from the nearest.", "guest's nearest atoms' distances, Å": {"Si": [2.44, 2.44, 2.44, 2.44, 2.44, 2.44, 2.44, 2.44], "Co": [2.63, 2.63, 2.63, 2.63, 2.63, 2.63]}, "guest's Bader charge, e": -0.8, "guest's Bader volume, Å³": 13.8, "guest's moment, μB": 0.0, "relaxation volume, Å³": 8.7, "atoms around the guest (x y z from it, Å)": "Si -1.41 -1.41 -1.41; Si 1.41 1.41 1.41; Si -1.41 1.41 -1.41; Si -1.41 -1.41 1.41; Si 1.41 -1.41 -1.41; Si -1.41 1.41 1.41; Si 1.41 -1.41 1.41; Si 1.41 1.41 -1.41; Co 0.00 0.00 -2.63; Co -2.63 0.00 0.00; Co 0.00 2.63 0.00; Co 0.00 -2.63 0.00; Co 0.00 0.00 2.63; Co 2.63 0.00 0.00", "strain energy of the fixed cell, eV": 0.02}}}, "compared": {"Co-rich": {"lowest of these sites": {"r²SCAN": "interstitial", "PBEsol": "interstitial", "RPBE": "interstitial", "optB86b-vdW": "interstitial"}, "each route's highest saddle over the guest on its lowest site, eV": {"as an interstitial": {"r²SCAN": 2.6, "PBEsol": 2.69, "RPBE": 2.44, "optB86b-vdW": 2.56}, "by Co vacancies": {"r²SCAN": 5.33, "PBEsol": 5.96, "RPBE": 5.15, "optB86b-vdW": 5.38}}, "lowest of these routes": {"r²SCAN": "as an interstitial", "PBEsol": "as an interstitial", "RPBE": "as an interstitial", "optB86b-vdW": "as an interstitial"}}, "Si-rich": {"lowest of these sites": {"r²SCAN": "Co site", "PBEsol": "Co site", "RPBE": "Co site", "optB86b-vdW": "Co site"}, "each route's highest saddle over the guest on its lowest site, eV": {"as an interstitial": {"r²SCAN": 2.71, "PBEsol": 2.87, "RPBE": 2.52, "optB86b-vdW": 2.65}, "by Co vacancies": {"r²SCAN": 2.97, "PBEsol": 2.67, "RPBE": 2.76, "optB86b-vdW": 2.79}}, "lowest of these routes": {"r²SCAN": "as an interstitial", "PBEsol": "by Co vacancies", "RPBE": "as an interstitial", "optB86b-vdW": "as an interstitial"}}}, "notes_on_the_results": {"doubts": ["The route by Co vacancies has doubts, which its own record lists."]}, "run_times": ["r²SCAN relaxation of the perfect supercell, in our DFT code (192 atoms): 121 s on 16 vCPUs (AMD EPYC).", "r²SCAN single points at the full cutoff, on the fine mesh with a search for lower electronic states, and on the coarse mesh, in our DFT code, 5 runs (192 to 193 atoms): 898 to 2,523 s each on 32 vCPUs (AMD EPYC).", "single points in PBEsol, RPBE, optB86b-vdW, in our DFT code, 4 runs (192 to 193 atoms): 211 to 3,556 s each on 8 vCPUs (AMD EPYC, Intel Xeon).", "relaxations of a reference crystal or molecule in each functional, in our DFT code, 8 runs (2 to 8 atoms): 6 to 29 s each on 8 vCPUs (AMD EPYC).", "a search for single sites' forms with the learned potential PET-OMat-S 1.0, which only proposes structures, 2 runs (192 atoms): 68 to 98 s each on 4 vCPUs (Intel Xeon).", "r²SCAN relaxations of one site, in our DFT code, 2 runs (192 atoms): 229 to 290 s each on 8 vCPUs (AMD EPYC).", "a search for forms and paths with the learned potential PET-OMat-S 1.0, which only proposes structures (193 atoms): 1,287 s on 8 vCPUs (AMD EPYC).", "a stretch of the search for the lowest path, which is many r²SCAN relaxations and elastic bands, in our DFT code, 3 runs (193 atoms): 182 to 4,132 s each on 16 vCPUs (AMD EPYC)."]}